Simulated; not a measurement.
{"formula": "FeP3O9", "space_group": "P-1", "property": "refractive index and optical absorption", "method": {"name": "r²SCAN+U by independent particles, moved to HSE06's gap, without excitons, local fields, phonons or spin–orbit coupling", "program": "dft", "known_error": "We have no test on magnets, and in our tests on 54 other crystals with direct gaps over 1.2 eV, it missed the refractive index measured below the gap by 3% on average."}, "notes": ["In a magnet one shift for all transitions is crude, and those within an ion's own shell, which colour many such crystals, are missing.", "The onsets share the error of HSE06's gap. In our tests on 44 magnetic insulators of 3d metals, HSE06 missed the measured gap, mostly an edge of absorption, by 0.7 eV on average, and was usually too wide.", "The remaining notes are on the crystal's structure and ground state.", "In our tests on oxides, the gap in r²SCAN with a U missed measured ones by 0.5 eV on average, and was about as often too wide as too narrow.", "r²SCAN+U can choose the wrong magnetic order, or give one to a crystal that really has none."], "caution": "The crystal's structure or ground state is in some doubt; see the notes after the results.", "values": {"refractive_index_at_long_wavelengths": 1.69, "electronic_permittivity": 2.86, "refractive_index_at_589_nm": 1.72, "refractive_index_at_589_nm_by_polarisation": {"at 30° from a": 1.67, "at 34° from c": 1.71, "at 48° from b": 1.8}, "birefringence_at_long_wavelengths": 0.098, "birefringence_at_589_nm": 0.125, "abbe_number": 25, "onset_of_direct_absorption_at_1_per_μm_eV": 3.5, "onset_above_band_gap_eV": 0.07, "onset_of_direct_absorption_at_10_per_μm_eV": 3.56, "direct_absorption_at_589_nm_per_μm": 0, "efficiency_of_an_ideal_solar_cell_0.5_μm_thick_by_direct_absorption_percent": 1.3}, "structure": {"cell": {"a": 6.937, "b": 7.293, "c": 6.508, "alpha": 86.78, "beta": 90.64, "gamma": 74.24}, "sites": [["Fe", "2i", 0.0992, 0.1376, 0.1472], ["P", "2i", 0.0175, 0.2277, 0.6478], ["P", "2i", 0.2416, 0.4526, 0.8706], ["P", "2i", 0.4029, 0.7596, 0.3349], ["O", "2i", 0.0628, 0.0806, 0.8306], ["O", "2i", 0.088, 0.1533, 0.4463], ["O", "2i", 0.1114, 0.3965, 0.6907], ["O", "2i", 0.2131, 0.6693, 0.3643], ["O", "2i", 0.1638, 0.6622, 0.8904], ["O", "2i", 0.2373, 0.325, 0.058], ["O", "2i", 0.3344, 0.9258, 0.1767], ["O", "2i", 0.4965, 0.7767, 0.5308], ["O", "2i", 0.4593, 0.4132, 0.7898]], "relaxed_in": "r²SCAN+U (U = 2.5 eV on Fe)", "starting_structure": "a calculated one from the Materials Project"}, "ground_state": {"method": "r²SCAN+U", "program": "dft", "energy_above_hull_meV_per_atom": 59, "magnetic_order": "antiferromagnetic"}, "notes_on_the_results": {"notes": ["Every transition is moved up by 1.16 eV, which makes the least direct gap 3.47 eV, as in HSE06. The band gap in HSE06 is 3.43 eV, and without phonons nothing is absorbed between the two.", "The transition across r²SCAN+U's least direct gap is forbidden or nearly so: its Kane energy 2|p|²/m is under 0.01 eV. No transition at that point up to 3.0 eV higher has a mean Kane energy of 1 eV. But absorption is strong just above that gap, so the transition across the least direct gap doesn't describe the edge.", "Some polarisation reaches 1 per μm at 3.49 eV, and at 3.82 eV all of them do, a spread of 0.34 eV. The first polarisation lies at 55° from b and the last at 35° from b, 87° apart.", "Up to 10 eV, the mean ε₂, smoothed by 0.1 eV, has peaks of 0.84 at 3.7 eV, 1.4 at 5.0 eV and 1.1 at 5.6 eV.", "The remaining notes are on the crystal's structure and ground state.", "The crystal's relaxation moved far from the starting structure.", "The crystal lies 59 meV per atom above another structure of this formula, a measured one (COD 1520966) in space group Cc."]}, "run_times": {"this_property": ["HSE06 single point with band energies (52 atoms, 12 k-points, bands at 6 k-points, spin-polarised): 2.0 min on 32 vCPUs (Intel Xeon).", "r²SCAN+U single point with independent-particle optics (52 atoms, 72 k-points, 332 bands, k·p interpolation between the k-points, spin-polarised): 7.3 min on 16 vCPUs (Intel Xeon).", "r²SCAN+U single point with independent-particle optics (52 atoms, 72 k-points, 1 k-point for the optics, 91 empty bands, spin-polarised): 3.3 min on 16 vCPUs (Intel Xeon).", "Together these used 3.9 vCPU-hours."]}}